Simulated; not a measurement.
{"material": "amorphous Ge₄₄Se₄₄Te₁₂", "nominal_atomic_percent": {"Ge": 44.0, "Se": 44.0, "Te": 12.0}, "how_its_cells_were_made": "A learned potential (a NEP) cooled 6 melts of about 100 atoms (starting temperature 1200 K) at 0.7 K/ps, under 0.3 GPa, and another, PET-MAD, annealed them. VASP, in r²SCAN+rVV10 without spin, then relaxed each glass's atoms and volume at 0 K. The melts were cooled under a load, which was chosen to bring six trial glasses near their measured densities. So fast a quench leaves more disorder than a real glass has, and the composition may really crystallise or unmix.", "cell": "Number 6 of 6. One cell's values scatter about the glass's.", "atoms_in_the_cell": {"Ge": 44, "Se": 44, "Te": 12}, "structure": {"method": "A learned potential's quench, last relaxed in r²SCAN+rVV10 by our DFT code.", "cubic_cell_side_angstrom": 14.133, "positions_angstrom": {"Ge": [[10.22, 0.31, 13.59], [0.22, 3.06, 7.03], [8.54, 10.68, 14.02], [2.26, 9.43, 10.89], [2.34, 2.07, 7.99], [1.95, 2.48, 2.04], [10.01, 3.63, 1.04], [9.9, 6.42, 10.38], [0.97, 8.28, 7.65], [11.74, 6.62, 3.44], [12.57, 1.81, 5.62], [12.29, 9.02, 2.67], [13.64, 4.94, 3.76], [1.89, 13.36, 0.65], [7.5, 6.89, 10.95], [9.65, 1.36, 8.4], [4.03, 2.45, 0.65], [9.71, 10.3, 10.26], [6.27, 8.78, 9.79], [3.76, 2.39, 10.76], [7.8, 4.35, 8.5], [9.63, 0.18, 5.05], [4.88, 0.48, 13.46], [11.87, 12.29, 7.29], [5.29, 8.78, 13.3], [2.29, 11.26, 5.08], [12.66, 9.52, 12.46], [7.39, 3.64, 5.34], [6.01, 9.73, 6.07], [1.42, 5.78, 9.6], [5.23, 7.31, 5.91], [4.39, 1.68, 4.98], [2.49, 0.75, 3.77], [1.65, 9.68, 0.39], [4.22, 6.15, 3.01], [3.64, 10.85, 8.74], [9.52, 8.35, 6.64], [12.51, 11.63, 14.0], [7.09, 1.39, 2.12], [13.44, 2.56, 10.96], [11.56, 13.19, 10.77], [13.03, 8.49, 6.19], [11.28, 3.72, 12.21], [7.04, 9.02, 2.64]], "Se": [[12.96, 2.66, 3.45], [4.56, 11.63, 6.37], [6.32, 4.97, 10.22], [9.98, 4.24, 9.42], [12.74, 13.77, 12.76], [13.47, 4.2, 8.99], [9.43, 1.63, 2.37], [5.73, 1.22, 11.32], [0.24, 8.05, 10.06], [10.31, 2.44, 6.13], [0.19, 11.91, 1.55], [0.88, 4.98, 5.79], [0.83, 1.33, 0.26], [10.71, 8.16, 8.95], [6.65, 6.91, 3.66], [6.9, 13.87, 0.38], [0.94, 10.86, 12.41], [7.5, 10.58, 4.38], [5.89, 10.36, 11.58], [9.97, 9.28, 12.5], [6.08, 3.44, 1.47], [11.53, 6.18, 12.07], [7.4, 10.08, 8.1], [12.14, 11.06, 9.95], [5.14, 9.81, 1.33], [1.2, 13.6, 5.23], [6.39, 0.51, 4.26], [8.94, 3.57, 13.05], [9.32, 13.33, 11.43], [9.04, 8.85, 1.49], [11.25, 10.18, 5.92], [3.6, 13.38, 2.3], [0.1, 8.64, 4.14], [3.71, 3.85, 8.89], [12.08, 13.72, 4.88], [3.11, 7.9, 12.76], [1.88, 1.03, 10.14], [3.22, 7.73, 4.55], [11.44, 6.62, 5.89], [7.92, 5.75, 6.65], [7.16, 2.27, 7.6], [4.04, 0.66, 7.13], [3.3, 12.87, 12.91], [12.24, 3.52, 0.35]], "Te": [[12.51, 0.72, 9.03], [1.1, 10.99, 7.61], [13.62, 7.94, 0.52], [0.96, 5.02, 12.24], [4.03, 8.05, 8.59], [10.36, 12.31, 1.24], [4.61, 4.25, 5.28], [9.18, 12.95, 7.46], [9.49, 5.36, 2.87], [1.32, 5.01, 1.88], [3.59, 4.2, 12.7], [6.88, 6.76, 13.44]]}}, "density": {"method": "The volume that VASP's r²SCAN+rVV10 gave after the learned potential's quench.", "known_error": "It was about 4% under the measured density in 32 chalcogenide glasses and films.", "g_per_cm3": 4.82}, "thermal_conductivity": {"method": "Calculated by the harmonic theory of Allen and Feldman, in r²SCAN+rVV10 without spin, by our plane-wave PAW DFT code. That relaxed the cell's atoms again at its volume, to 0.003 eV/Å, and found its force constants by perturbation theory, at 300 eV and Γ. They were interpolated to 4×4×4 wavevectors, with the long-ranged forces of the Born charges. A mode's diffusivity sums its couplings to the others by the heat flux, and we gave that sum's delta function a Gaussian's standard deviation of 0.39 meV, which is four spacings of the lower half of the modes. The modes have Bose–Einstein statistics, and the structure is frozen at every temperature. Anharmonicity, the long free paths of sound waves, any electrons' heat and a film's interfaces are left out.", "known_error": "It usually reads low, and it failed its check on changes. For about 35 chalcogenide glasses and films at room temperature, it gave a median of about 0.75 of the measured value, and 0.6 to 1.15 for eight in ten. Most bulk selenides read about 0.7, as did Ge₂Sb₂Te₅, the best-measured film, while one laboratory's films and two Te-rich glasses mostly read high. It followed the changes among bulk Ge–Ga–Se glasses, but among like tellurides it did worse than assuming none. Other temperatures are unchecked, and many such glasses soften or crystallise below 600 K.", "at_300_k_w_per_m_k": 0.175, "along_x_y_and_z_at_300_k_w_per_m_k": [0.176, 0.152, 0.197], "by_temperature_w_per_m_k": {"100 K": 0.157, "150 K": 0.167, "200 K": 0.171, "250 K": 0.174, "300 K": 0.175, "400 K": 0.176, "500 K": 0.177, "600 K": 0.177}}, "dielectric_response": {"method": "Perturbation theory in r²SCAN+rVV10 by our DFT code, on one shifted k-point, with the ions' part from the harmonic modes at Γ. One soft mode can dominate that part in a cell.", "known_error": "These weren't checked against measurements, and defect levels in a quenched cell's gap can inflate them. In 99 chalcogenide cells the electronic constant was a median 6% above that of a method in VASP, and the static one 9%. In this cell, the program warned that the k-points may be too few for this response.", "electronic_dielectric_constant": 11.0, "static_dielectric_constant": 19.4, "mean_born_charges_e": {"Ge": 2.23, "Se": -1.87, "Te": -1.32}}, "run_times": ["r²SCAN+rVV10 relaxation, perturbation theory with a field and Allen–Feldman sums in our DFT code (100 atoms): 1,026 s on 16 vCPUs (AMD EPYC)."]}